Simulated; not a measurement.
{"formula": "YCr2Si2", "space_group": "I4/mmm", "property": "shifts of the vibrations at Γ with pressure", "method": {"name": "harmonic modes at Γ, from force constants by displacements in r²SCAN, in cells with 2% less and more volume, with the shape and atoms relaxed, in the same magnetic order", "program": "The DFT code, with our own scripts for the modes and their slopes", "known_error": "In our only test on a metal, Sb, the slope was nearly twice the measured one, while in 14 insulators without moments, half of 62 measured slopes, all under 10 cm⁻¹ per GPa, were met within 0.4."}, "notes": ["A Grüneisen parameter is −d ln ν/d ln V, and a slope is that times the frequency over the bulk modulus, both at zero pressure and 0 K.", "In our tests, two codes' Grüneisen parameters differed by up to 0.15 for lines above 170 cm⁻¹, and mostly by up to 0.4 for those from 90 to 150, and none under 90 was compared. For a line near 90 cm⁻¹ that pressure softens fast, they were −5.9 and −4.4.", "In our tests on 20 non-magnetic metals in r²SCAN, 1.5 times the k-points along each axis changed the highest line's Grüneisen parameter by 3% or less in 18, and by 10 and 14% in the other two.", "The k-points can move a metal's low modes far: in our tests a denser mesh raised one by half in one metal, and made a large imaginary one real in another.", "The remaining notes are on the crystal's structure and ground state.", "r²SCAN can give a metal moments that are too large, or that the real one lacks, and can choose the wrong order.", "r²SCAN's large moments on Cr made several metals' volumes over 5% too large in our tests."], "caution": "Some of these results are doubtful; see the notes after them.", "structure": {"cell": {"a": 3.981, "c": 10.702}, "sites": [["Y", "2a", 0, 0, 0], ["Cr", "4d", 0, 0.5, 0.25], ["Si", "4e", 0, 0, 0.3886]], "relaxed_in": "r²SCAN", "starting_structure": "a calculated one from the Materials Project"}, "values": {"highest_mode_slope_cm-1_per_GPa": 5.1, "highest_mode_gruneisen_parameter": 1.27, "least_gruneisen_parameter_of_modes_from_50_cm-1": 1.2, "modes": [{"frequency_cm-1": 152, "symmetry": "Eg", "allowed_in": "Raman", "gruneisen_parameter": 1.2, "slope_cm-1_per_GPa": 1.8, "kinetic_energy_and_motion": "Cr 73%, Si 27%"}, {"frequency_cm-1": 176, "symmetry": "A2u", "allowed_in": "infrared", "gruneisen_parameter": 1.6, "slope_cm-1_per_GPa": 2.8, "kinetic_energy_and_motion": "Y 64%, Cr 22%"}, {"frequency_cm-1": 177, "symmetry": "Eu", "allowed_in": "infrared", "gruneisen_parameter": 1.79, "slope_cm-1_per_GPa": 3.2, "kinetic_energy_and_motion": "Y 62%, Cr 35%"}, {"frequency_cm-1": 256, "symmetry": "B1g", "allowed_in": "Raman", "gruneisen_parameter": 1.64, "slope_cm-1_per_GPa": 4.2, "kinetic_energy_and_motion": "Cr 100%"}, {"frequency_cm-1": 335, "symmetry": "Eu", "allowed_in": "infrared", "gruneisen_parameter": 1.62, "slope_cm-1_per_GPa": 5.4, "kinetic_energy_and_motion": "Si 74%, Cr 24%; stretches Cr–Si"}, {"frequency_cm-1": 339, "symmetry": "Eg", "allowed_in": "Raman", "gruneisen_parameter": 1.56, "slope_cm-1_per_GPa": 5.3, "kinetic_energy_and_motion": "Si 73%, Cr 27%; stretches Cr–Si"}, {"frequency_cm-1": 346, "symmetry": "A2u", "allowed_in": "infrared", "gruneisen_parameter": 1.45, "slope_cm-1_per_GPa": 5.0, "kinetic_energy_and_motion": "Si 63%, Cr 37%; stretches Cr–Si"}, {"frequency_cm-1": 400, "symmetry": "A1g", "allowed_in": "Raman", "gruneisen_parameter": 1.27, "slope_cm-1_per_GPa": 5.1, "kinetic_energy_and_motion": "Si 100%; stretches Si–Si and Cr–Si"}], "bulk_modulus_GPa": 100, "percent_change_of_axes_for_1_percent_of_volume": {"a": 0.37, "c": 0.27}}, "ground_state": {"method": "r²SCAN", "program": "dft", "energy_above_hull_meV_per_atom": 0, "magnetic_order": "antiferromagnetic"}, "notes_on_the_results": {"notes": ["If it's really a metal, free electrons largely hide the infrared lines.", "A separate calculation of its harmonic spectrum, by frozen waves, found no imaginary mode at its own wavevectors."]}, "run_times": {"this_property": ["r²SCAN relaxation in a fixed cell, 5 runs (5 atoms, 972 k-points, spin-polarised): from 8 s (1 step) to 14 s (3 steps) on 16 vCPUs (AMD EPYC), summing to 53 s.", "r²SCAN finite-difference Γ-point phonons with their ground state, 3 runs (5 atoms, 972 k-points, spin-polarised): 1.8 to 3.9 min each on 16 vCPUs, summing to 9.2 min.", "Together these used 2.7 vCPU-hours."]}}